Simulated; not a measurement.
{"formula": "CeTcH4", "space_group": "Ama2", "property": "magnetic ground state among collinear orders", "method": {"name": "r²SCAN", "program": "dft", "known_error": "On compounds of Ce, Yb and the actinides in our tests, it told rightly whether a magnet has a net moment or is an antiferromagnet in 29 of 41, and gave moments to 30 of 43 that have no magnetic order. Its competing phases and elements may have used any of our builds. Put on one zero, their energies agreed within 0.13 meV per atom in nine of ten, but about one magnetic run in fifty ended in another state."}, "notes": ["The moments are spins alone, and a site's is that within a sphere whose radius is about 0.4 of its atom's shortest bond.", "r²SCAN leaves the 4f electron of trivalent Ce at the Fermi level, which can make an insulator a metal. A partly filled 4f shell has several states in r²SCAN, and a calculation can end in one that is up to 0.1 eV per atom above the lowest.", "Beside the open 4f shell of trivalent Ce, Eu or Yb, the gap in r²SCAN usually opens at the 4f levels, and was 4 to 8 times too narrow in our tests on five oxides.", "The moment on Ce is the spin alone, without the orbital moment, which opposes the spin and is usually larger."], "caution": "Some of these results are doubtful; see the notes after them.", "structure": {"cell": {"a": 5.176, "b": 12.366, "c": 3.737}, "sites": [["Ce", "4b", 0.25, 0.1325, 0], ["Tc", "4b", 0.25, 0.404, 0.0036], ["H", "4a", 0, 0, 0.5927], ["H", "4b", 0.25, 0.401, 0.5049], ["H", "8c", 0.0141, 0.3058, 0.9967]], "relaxed_in": "r²SCAN", "starting_structure": "a calculated one from the Alexandria database"}, "values": {"magnetic_order": "antiferromagnetic", "kind_of_order_is_decided_in_this_method": true, "net_moment_μB_per_formula_unit": 0.0, "site_moments_μB": {"Ce": [0.93, -0.93]}, "list_of_orders_from_another_structure_or_filling": [{"order": "spins opposed in all of the Ce–Ce pairs at 3.73 Å, all at 4.17 Å and half at 4.31 Å", "energy_meV_per_magnetic_atom": -68}, {"order": "spins opposed in all of the Ce–Ce pairs at 3.73 Å, none at 4.17 Å and half at 4.31 Å", "energy_meV_per_magnetic_atom": -66}, {"order": "spins opposed in all of the Ce–Ce pairs at 3.73 Å, half at 4.17 Å and half at 4.31 Å", "energy_meV_per_magnetic_atom": -66}, {"order": "spins opposed in half of the Ce–Ce pairs at 3.73 Å, none at 4.17 Å and 1/4 at 4.31 Å", "energy_meV_per_magnetic_atom": -63}, {"order": "parallel spins", "energy_meV_per_magnetic_atom": 0}, {"order": "the ground state's order (spins opposed in none of the Ce–Ce pairs at 3.73 Å, all at 4.17 Å and all at 4.31 Å)", "energy_meV_per_magnetic_atom": 2.1}]}, "ground_state": {"method": "r²SCAN", "program": "dft", "energy_above_hull_meV_per_atom": 0}, "notes_on_the_results": {"notes": ["By their coarse meshes of k-points, the list's energies can be several meV off.", "The crystal's relaxation began in space group Cmcm with 12 atoms in the primitive cell, and didn't keep that symmetry.", "Spins are parallel out to 3.74 Å, and opposed in all of the Ce–Ce pairs at 4.18 Å and in all at 4.32 Å. The spins form alternating (010) layers, 2.9 to 3.3 Å apart.", "This is the lowest state found from 11 collinear starts. The list's distances and energies, per Ce, are from rougher runs with fewer k-points, on the structure to which parallel spins first relaxed. With the two compared states relaxed and with the full k-points, this state lies 8.5 meV per Ce below parallel spins. The order that is lowest in the list ends 10.5 meV per Ce above this one. The list leaves out further states, from +1.3 up.", "This order ends lower than in the list, after a relaxation that shifts atoms by up to 0.29 Å.", "Parallel spins gain 71 meV per Ce by a distortion that changes the crystal's symmetry, to which an opposed order led, and the comparison allows for that. Much of that gain may come from another filling of the f orbitals, and not from the atoms' moves.", "The list is from before parallel spins gained 71 meV per Ce, so its differences hold much of that gain, and aren't couplings of the spins."]}}